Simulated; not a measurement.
{"formula": "CuI", "space_group": "P-3m1", "property": "large polarons", "method": {"name": "r²SCAN+rVV10, by Fröhlich's model and Feynman's solution of it, from the band masses, the Born charges and the vibrations at Γ, with the response to a field in r²SCAN", "program": "dft", "known_error": "In our tests on six simple semiconductors and halides, the electrons' coupling lay within 20% of the value that follows from measurements in five (listed by Devreese, arXiv:cond-mat/0004497) and was half of it in CuCl (whose measured phonon we took from memory), and holes, edges of d or f bands and compounds of Pb, Bi or Po weren't tested."}, "notes": ["Spin–orbit coupling is left out. Where an edge is made of the levels of I, other than s levels, it can change that carrier's mass severalfold, and the other values change with the mass.", "Masses are in electron masses, at the polar phonons' energy from each band edge, and α is the Fröhlich coupling. The model leaves out short-range forces, which can trap a carrier whatever its α.", "The remaining notes are on the crystal's structure and ground state.", "r²SCAN binds monovalent Cu in halides too weakly against divalent Cu and the metal, by 0.3 to 0.5 eV for each Cu atom in our tests against measurement. So it makes the real CuCl, CuBr and CuI unstable, and halides with less Cu too stable.", "r²SCAN+rVV10 puts Cu's and Ag's filled d levels too high, so such a compound's gap is typically 1 to 2 eV too narrow, and can close.", "With spin–orbit coupling a gap in r²SCAN+rVV10 is usually too narrow, so it needn't be nearer the real one than the gap without."], "values": {"electron_frohlich_coupling": 0.806, "electron_polaron_binding_meV": 11, "electron_polaron_mass_m_e": 0.27, "hole_frohlich_coupling": 2.03, "hole_polaron_binding_meV": 28, "hole_polaron_mass_m_e": 3.2, "mean_longitudinal_polar_phonon_meV": 13}, "structure": {"cell": {"a": 4.095, "c": 7.211}, "sites": [["Cu", "2d", "1/3", "2/3", 0.0927], ["I", "2d", "1/3", "2/3", 0.7356]], "relaxed_in": "r²SCAN+rVV10", "starting_structure": "a calculated one from the Open Quantum Materials Database"}, "ground_state": {"method": "r²SCAN+rVV10", "program": "dft", "energy_above_hull_meV_per_atom": 13, "magnetic_order": "none"}, "notes_on_the_results": {"notes": ["ε∞ is 5.35 and ε₀ is 7.45, and 1/ε∞ − 1/ε₀, as a mean over directions, is 0.0504. The longitudinal polar modes that screen most lie between 12 and 21 meV.", "Electrons, at Γ: the conductivity mass is 0.24, and α uses ⟨√m⟩² = 0.24. Summed over the polar modes, α is 0.81, and with a mean phonon of 13 meV the length √(ħ/2mω) is 34.3 Å. The polaron is bound by 10.9 meV, and its mass is 0.27.", "Holes, at Γ: the conductivity mass is 2.1, and α uses ⟨√m⟩² = 1.7, over 2 bands. Summed over the polar modes, α is 2.03, and with a mean phonon of 13 meV the length √(ħ/2mω) is 13.1 Å. The polaron is bound by 28.1 meV, and its mass is 3.2. With the band's anisotropy, the coupling is taken to add to the polaron's mass as α = 2.27 would in a round band. The bands' mixing, which is left out, would make the polaron heavier. By direction and band, the masses run from about 0.28 to 4.2 or more, so one mass stands for them only roughly."]}, "run_times": {"this_property": ["r²SCAN+rVV10 finite-difference Γ-point phonons with their ground state (4 atoms, 196 k-points): 16 s on 16 vCPUs (Intel Xeon).", "r²SCAN DFPT permittivity and Born charges with their ground state (4 atoms, 196 k-points, further k-points of its own for the field's response): 31 s on 4 vCPUs (AMD EPYC).", "r²SCAN+rVV10 single point with band energies, 2 runs (4 atoms, 144 k-points): 3 s (bands at 6 k-points) and 5 s (bands at 56 k-points) on 4 vCPUs (AMD EPYC).", "Together these used 6.9 vCPU-minutes."]}}